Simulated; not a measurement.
{"material": "amorphous SiO₂/largely crystalline HfO₂ with an oxide layer of 50% Gd and 50% La, at 10.9×10¹⁴ cations/cm²", "family": "thinner and thicker dipole layers between amorphous silica and largely crystalline hafnia", "design": {"dopant": "Gd", "codopant": "La", "share": 50, "cations": 12}, "added_cations_1e14_per_cm2": {"Gd": 5.44, "La": 5.44}, "method": "Learned potentials made this structure. NEP89 quenched the two films, and PET-MAD relaxed them, and then, with every mass set to 25 u, melted the middle of the stack at 5000 K, held it at 3200 K for 4.5 ps, cooled it to 1400 K in 9 ps and then to 100 K, and relaxed it. r²SCAN in VASP at 420 eV (PAW, Γ point, dipole correction) then relaxed it for up to 12 steps, towards 0.12 eV/Å. Atoms tagged 0 stayed where the potentials put them, and those tagged 2 moved as one body. A threshold shift is the vacuum step of a blank, which is the same stack with a layer of HfO₂, less this stack's. The learned potential is poor for open 4f shells, so it melted Y in place of Gd, and only the DFT relaxation tells the two apart. There Gd is trivalent, with its 4f electrons held in the core, so their levels are left out of the gap. Our DFT code has no PAW file of Eu, Gd or Yb with 4f in the core, so VASP calculated these cells. The undoped ones are our DFT code's. The blank's layer has as many cations as this one. What HSE06 adds to the blank is taken from a blank with eight. No cell was tested for whether bonds still join the silica to the hafnia.", "check_against_measurements": "At this dose the method failed its check. With La, Al and Y, mean shifts from the blank were 0.37 V off, where predicting no shift gives 0.29, though the three came out in the measured order. From the stack with no layer, which wasn't the check's zero, they were 0.20 V off. The measured values were interpolated or scaled from other doses, and the other elements and quantities are unchecked at this one. Measured with Gd alone, in other stacks: about −0.35 V from a cap of unknown dose, though +0.11 V without the gate's silicon overlayer (Caraveo-Frescas et al., Applied Physics Letters, 2012). Measured with La alone, in other stacks: −55 mV for each 10¹⁴/cm² (Suarez-Segovia et al., IEEE Electron Device Letters), and −0.35 V from a cap of unknown dose (Sato et al., VLSI Symposium 2008).", "limits": "There is no silicon channel, gate metal or fixed charge, and the layer was put at the interface by hand. The potentials have no explicit long-range electrostatics. PET-MAD's energies favour large dipoles more than r²SCAN's do, so it probably exaggerates differences between layers. The slab's free faces can set its gap. The melt's height is fixed by an assumed volume for each oxide, which the added thickness mostly repeats.", "note": "This is one small glass. Its step scatters from glass to glass by 0.6 to 1.2 V, depending on the layer, so only the mean of many is a prediction. A state's shares are of its weight inside VASP's PAW spheres, and another division would give other shares.", "zero_of_the_shifts": "The blank only adds HfO₂ to HfO₂, which should shift nothing, yet its vacuum step lies 0.41 ± 0.05 V from that of the stack with no layer, for an unknown cause. So the zero of these shifts is unsure by about that much, and those from the blank were mostly more negative than the measured ones.", "threshold_shift_of_all_cells_V": {"mean": -0.717, "standard_error": 0.077, "cells": 127, "mean_from_the_stack_with_no_layer": -0.307}, "r2SCAN": {"vacuum_step_hafnia_less_silica_eV": -0.231, "slab_gap_eV": 4.258, "highest_filled_state_shares": {"Si": 0.0, "O": 0.91, "Hf": 0.04, "La": 0.04, "Gd": 0.01}, "lowest_empty_state_shares": {"Si": 0.41, "O": 0.49, "Hf": 0.03, "La": 0.01, "Gd": 0.06}, "threshold_shift_V": -1.523, "largest_force_left_eV_per_angstrom": 0.554, "dopants": {"Gd": {"effective_coordination_number": 5.76, "oxygen_bond_angstrom": 2.288, "share_of_its_oxygens_on_Si": 0.34, "share_of_its_oxygens_on_Hf": 0.63}, "La": {"effective_coordination_number": 5.36, "oxygen_bond_angstrom": 2.416, "share_of_its_oxygens_on_Si": 0.43, "share_of_its_oxygens_on_Hf": 0.57}}, "Si_O_Si_bridges": 40, "oxygens_on_one_Si": 16, "O_O_bonds": 0}, "structure_from_the_learned_potentials": {"cell_angstrom": [10.5, 10.5, 31.0], "elements": "Si O O O O O O O O O Si O Si O O Si Si Si O O O O Si O O O O O Si O O Si O O O Si Si O O O O O O O O Si O Si O O Si Si Si O Si Si Si Si O O Si O O Si O O O Si O O Si O O O Hf Hf Hf O O Hf Hf O O O O Hf O O O Hf O O Hf O O O Hf O O Hf Hf Hf O Hf O O O O Hf O Hf O O O Hf Hf O O O O Hf O Hf O Hf O O O O Hf O O O O O O O Hf O O O O Hf Hf La La O Gd O Gd O O O Gd O O O Gd O La La O O O O Gd La O O Gd O La O O", "tags": "101111111000101100001001001001001111110001001000101111111000110011000111211211111111222211121212121221211221222221112122212122121222112111211222111111111111111111111111111111", "positions_angstrom": [[7.498, 1.136, 14.016], [1.604, 3.578, 8.707], [9.06, 1.612, 9.64], [9.863, 3.774, 10.484], [10.268, 4.227, 14.934], [8.127, 9.8, 10.05], [7.647, 0.197, 12.639], [5.26, 4.888, 10.725], [5.646, 10.006, 10.865], [5.848, 6.997, 9.07], [1.526, 3.075, 7.174], [8.261, 9.441, 5.442], [9.118, 2.425, 11.035], [1.726, 1.472, 7.108], [8.38, 2.529, 14.218], [9.537, 2.841, 15.362], [8.939, 3.014, 6.089], [4.393, 4.19, 7.116], [9.164, 0.213, 7.566], [5.529, 4.785, 6.057], [0.907, 0.133, 10.367], [5.599, 0.946, 6.271], [9.341, 0.075, 5.948], [9.621, 7.199, 12.168], [7.541, 5.536, 7.627], [2.897, 3.779, 6.51], [4.008, 1.33, 10.081], [0.413, 10.182, 5.686], [8.28, 0.438, 8.886], [2.578, 6.808, 16.915], [4.138, 5.215, 8.348], [7.196, 8.347, 6.075], [1.033, 5.678, 10.022], [7.25, 8.26, 11.918], [1.025, 8.071, 10.017], [0.384, 7.803, 12.968], [1.657, 9.455, 9.551], [6.012, 1.754, 14.012], [1.435, 9.415, 7.926], [3.192, 10.084, 6.038], [8.231, 4.339, 5.385], [2.165, 0.842, 12.704], [5.116, 2.912, 7.811], [6.744, 0.899, 8.601], [8.248, 6.734, 9.94], [7.1, 5.345, 6.067], [7.702, 2.66, 7.112], [7.386, 6.855, 8.571], [3.15, 9.383, 10.187], [7.171, 6.848, 5.387], [0.88, 4.102, 10.135], [4.734, 5.992, 9.675], [0.796, 0.371, 11.983], [7.705, 2.802, 11.635], [4.416, 10.337, 9.856], [8.151, 6.901, 11.572], [7.167, 9.786, 11.372], [1.708, 10.411, 6.67], [7.702, 8.119, 7.604], [9.097, 1.572, 5.297], [3.755, 7.791, 17.412], [5.018, 7.443, 16.391], [4.488, 10.1, 8.267], [6.295, 1.896, 7.409], [7.366, 5.852, 12.472], [0.333, 9.471, 12.791], [5.653, 8.899, 6.092], [4.717, 10.113, 6.658], [10.487, 3.394, 6.6], [1.798, 3.604, 11.357], [1.859, 6.873, 10.686], [3.437, 6.709, 10.341], [4.714, 5.984, 25.703], [3.726, 6.366, 21.446], [0.009, 5.774, 19.983], [6.153, 9.487, 24.176], [10.462, 2.421, 20.457], [8.9, 9.365, 21.184], [1.129, 5.989, 21.976], [2.492, 0.662, 21.567], [2.214, 7.771, 21.56], [6.716, 4.492, 20.004], [9.886, 5.691, 18.023], [6.428, 5.992, 22.046], [2.273, 5.986, 25.652], [0.903, 2.486, 24.171], [9.965, 9.486, 25.703], [5.038, 0.737, 23.885], [6.649, 7.665, 19.867], [7.95, 4.309, 18.209], [1.148, 4.089, 19.939], [10.287, 7.736, 23.888], [4.169, 0.883, 13.585], [5.04, 7.735, 23.889], [1.345, 0.912, 19.887], [10.289, 4.237, 23.887], [7.682, 7.824, 21.589], [2.273, 2.486, 25.644], [2.412, 4.418, 15.633], [8.819, 4.234, 25.28], [6.156, 2.486, 24.181], [7.863, 4.207, 21.622], [9.965, 5.985, 25.703], [7.843, 0.639, 21.513], [3.272, 1.49, 15.197], [5.039, 4.235, 23.889], [2.314, 0.734, 23.689], [8.925, 6.15, 21.21], [0.904, 5.987, 24.177], [2.273, 9.49, 25.649], [3.567, 4.233, 25.277], [7.524, 2.488, 25.659], [7.567, 4.231, 23.696], [6.542, 0.771, 20.01], [5.265, 6.036, 20.224], [7.186, 7.853, 17.462], [7.566, 0.741, 23.696], [1.19, 2.381, 22.064], [7.566, 7.736, 23.695], [4.714, 9.485, 25.7], [3.567, 0.734, 25.274], [6.449, 2.626, 21.892], [6.153, 5.984, 24.178], [0.656, 10.123, 17.401], [3.568, 7.734, 25.278], [7.523, 9.489, 25.649], [3.797, 2.197, 21.422], [2.317, 4.237, 23.69], [8.838, 8.924, 17.949], [8.818, 7.735, 25.279], [9.967, 2.484, 25.7], [10.287, 0.735, 23.885], [3.461, 9.414, 21.063], [6.48, 9.5, 22.066], [4.714, 2.483, 25.703], [4.221, 4.316, 19.745], [9.134, 3.953, 19.881], [5.306, 2.563, 20.013], [7.524, 5.987, 25.651], [0.973, 7.594, 19.903], [6.215, 9.554, 17.704], [2.316, 7.735, 23.694], [0.904, 9.486, 24.175], [8.819, 0.735, 25.279], [7.603, 0.861, 17.753], [9.877, 9.508, 15.678], [5.439, 5.261, 14.493], [2.716, 4.237, 21.488], [6.473, 2.876, 18.119], [10.422, 9.583, 19.435], [3.436, 9.333, 17.722], [1.695, 7.079, 12.298], [8.836, 3.009, 16.846], [5.024, 9.625, 19.528], [7.919, 0.269, 15.313], [4.192, 2.868, 12.632], [8.996, 2.412, 21.884], [6.265, 3.947, 12.827], [9.166, 1.011, 19.69], [4.504, 4.984, 16.419], [2.508, 0.921, 17.39], [4.834, 9.569, 13.756], [0.364, 7.506, 14.564], [6.851, 5.796, 17.596], [7.815, 7.906, 15.603], [3.763, 3.257, 10.576], [6.05, 7.616, 14.148], [0.162, 1.667, 15.327], [10.178, 1.591, 12.061], [0.767, 5.814, 16.145], [1.138, 9.509, 22.068], [1.77, 3.074, 13.891], [4.215, 1.209, 18.964], [4.321, 7.242, 18.863]]}, "structure_after_r2SCAN": {"cell_angstrom": [10.5, 10.5, 31.0], "elements": "Si O O O O O O O O O Si O Si O O Si Si Si O O O O Si O O O O O Si O O Si O O O Si Si O O O O O O O O Si O Si O O Si Si Si O Si Si Si Si O O Si O O Si O O O Si O O Si O O O Hf Hf Hf O O Hf Hf O O O O Hf O O O Hf O O Hf O O O Hf O O Hf Hf Hf O Hf O O O O Hf O Hf O O O Hf Hf O O O O Hf O Hf O Hf O O O O Hf O O O O O O O Hf O O O O Hf Hf La La O Gd O Gd O O O Gd O O O Gd O La La O O O O Gd La O O Gd O La O O", "tags": "101111111000101100001001001001001111110001001000101111111000110011000111211211111111222211121212121221211221222221112122212122121222112111211222111111111111111111111111111111", "positions_angstrom": [[7.39, 1.243, 13.705], [1.604, 3.578, 8.707], [9.047, 1.685, 9.52], [9.813, 3.855, 10.434], [10.18, 4.404, 14.459], [8.265, 9.763, 9.983], [7.53, 0.276, 12.367], [5.176, 4.844, 10.68], [5.792, 9.429, 10.545], [5.848, 6.997, 9.07], [1.526, 3.075, 7.174], [8.261, 9.441, 5.442], [9.014, 2.497, 10.913], [1.726, 1.472, 7.108], [8.205, 2.686, 13.916], [9.418, 3.07, 14.989], [8.939, 3.014, 6.089], [4.393, 4.19, 7.116], [9.164, 0.213, 7.566], [5.529, 4.785, 6.057], [0.787, 0.15, 10.246], [5.599, 0.946, 6.271], [9.341, 0.075, 5.948], [9.758, 7.017, 12.044], [7.541, 5.536, 7.627], [2.897, 3.779, 6.51], [4.406, 1.086, 10.636], [0.413, 10.182, 5.686], [8.28, 0.438, 8.886], [2.399, 6.955, 16.535], [4.138, 5.215, 8.348], [7.196, 8.347, 6.075], [1.146, 5.657, 10.046], [7.532, 8.257, 11.968], [1.0, 8.047, 9.979], [0.388, 7.817, 12.855], [1.588, 9.455, 9.536], [5.88, 1.775, 13.724], [1.435, 9.415, 7.926], [3.192, 10.084, 6.038], [8.231, 4.339, 5.385], [2.024, 0.883, 12.505], [5.116, 2.912, 7.811], [6.744, 0.899, 8.601], [8.283, 6.727, 9.901], [7.1, 5.345, 6.067], [7.702, 2.66, 7.112], [7.386, 6.855, 8.571], [3.08, 9.421, 10.154], [7.171, 6.848, 5.387], [0.851, 4.102, 10.116], [4.726, 5.997, 9.664], [0.639, 0.406, 11.86], [7.546, 2.824, 11.382], [4.497, 10.154, 9.899], [8.249, 6.83, 11.541], [7.242, 9.659, 11.249], [1.708, 10.411, 6.67], [7.702, 8.119, 7.604], [9.097, 1.572, 5.297], [3.507, 8.061, 16.943], [4.805, 7.692, 15.989], [4.488, 10.1, 8.267], [6.295, 1.896, 7.409], [7.349, 5.831, 12.366], [0.208, 9.468, 12.623], [5.653, 8.899, 6.092], [4.717, 10.113, 6.658], [10.487, 3.394, 6.6], [1.769, 3.472, 11.251], [1.907, 6.91, 10.665], [3.483, 6.807, 10.301], [4.385, 6.354, 25.14], [3.418, 6.717, 20.876], [-0.32, 6.134, 19.562], [5.823, 9.857, 23.614], [10.148, 2.777, 19.931], [8.566, 9.743, 20.73], [0.798, 6.349, 21.452], [2.165, 1.033, 21.03], [1.929, 8.124, 21.019], [6.42, 4.771, 19.509], [9.501, 6.005, 17.614], [6.1, 6.361, 21.506], [1.943, 6.356, 25.089], [0.573, 2.856, 23.608], [9.635, 9.856, 25.14], [4.709, 1.107, 23.322], [6.391, 7.996, 19.348], [7.697, 4.652, 17.76], [0.822, 4.453, 19.381], [9.958, 8.106, 23.326], [4.07, 0.922, 13.17], [4.71, 8.105, 23.327], [1.034, 1.305, 19.366], [9.959, 4.607, 23.324], [7.371, 8.197, 21.073], [1.943, 2.857, 25.082], [2.204, 4.278, 15.739], [8.489, 4.605, 24.717], [5.826, 2.856, 23.618], [7.552, 4.534, 21.115], [9.635, 6.356, 25.14], [7.527, 1.012, 20.986], [3.184, 1.528, 14.806], [4.709, 4.605, 23.326], [1.984, 1.104, 23.126], [8.594, 6.509, 20.738], [0.574, 6.357, 23.614], [1.943, 9.86, 25.087], [3.237, 4.604, 24.714], [7.194, 2.859, 25.096], [7.237, 4.602, 23.133], [6.24, 1.17, 19.476], [5.015, 6.374, 19.703], [6.869, 8.156, 17.085], [7.236, 1.111, 23.133], [0.878, 2.745, 21.524], [7.236, 8.106, 23.132], [4.384, 9.855, 25.138], [3.237, 1.104, 24.712], [6.13, 2.968, 21.38], [5.823, 6.355, 23.616], [0.422, 10.285, 17.001], [3.238, 8.104, 24.715], [7.194, 9.859, 25.087], [3.49, 2.539, 20.836], [1.987, 4.608, 23.128], [8.529, 9.192, 17.59], [8.488, 8.105, 24.716], [9.637, 2.855, 25.137], [9.958, 1.105, 23.322], [3.111, 9.782, 20.549], [6.133, 9.861, 21.505], [4.384, 2.853, 25.14], [3.962, 4.682, 19.132], [8.833, 4.305, 19.433], [5.007, 2.902, 19.457], [7.194, 6.357, 25.089], [0.7, 7.887, 19.39], [5.959, 9.896, 17.199], [1.986, 8.106, 23.132], [0.574, 9.856, 23.612], [8.489, 1.106, 24.716], [7.321, 1.188, 17.252], [9.636, 9.473, 15.407], [5.234, 5.293, 14.312], [2.414, 4.598, 20.918], [6.16, 3.266, 17.528], [10.169, 9.898, 19.025], [3.19, 9.621, 17.146], [1.78, 7.172, 12.268], [8.694, 3.372, 16.447], [4.722, 9.98, 19.025], [7.846, 0.418, 15.0], [4.045, 2.991, 12.487], [8.69, 2.76, 21.38], [6.153, 3.978, 12.728], [8.849, 1.37, 19.202], [4.306, 5.083, 16.305], [2.164, 1.228, 16.877], [4.715, 9.606, 13.258], [0.294, 7.547, 14.432], [6.514, 6.117, 17.287], [7.576, 8.038, 15.258], [3.752, 3.115, 10.41], [5.788, 7.617, 13.826], [0.042, 1.897, 15.063], [10.014, 1.608, 11.951], [0.582, 5.838, 15.967], [0.803, 9.865, 21.499], [1.748, 3.155, 13.7], [3.939, 1.571, 18.405], [4.061, 7.638, 18.436]]}, "run_times": ["melt and quench of 2 cells with the learned potential PET-MAD, 64 runs (174 atoms): 2,532 to 4,941 s each on 4 vCPUs (AMD EPYC, Intel Xeon).", "r²SCAN relaxation in VASP, 127 runs (174 atoms): 2,236 to 8,205 s each on 16 vCPUs (AMD EPYC, Intel Xeon).", "HSE06 single point in VASP, 4 runs (174 atoms): 1,864 to 2,504 s each on 16 vCPUs (AMD EPYC, Intel Xeon)."]}